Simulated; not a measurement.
{"formula": "Ni3Si", "space_group": "Pm-3m", "property": "the elastic constants, and the bulk, shear and Young's moduli", "method": {"name": "small strains, starting from the crystal as relaxed in optB88-vdW", "program": "VASP 6.6.1", "run_in": "optB88-vdW", "as_run": ["VASP strained the relaxed crystal, in optB88-vdW."], "in_general": "The cell is strained slightly along each independent direction, its atoms are relaxed, and the elastic constants are read from the stresses, in the ground state's own method and magnetic order. The moduli are Hill's means for a dense polycrystal at 0 K. They say how a perfect crystal gives at first, and nothing of when it yields or breaks. Our DFT code, VASP or ABINIT gives the forces and stresses, and our own scripts fit the constants to them. Outside our DFT code they also relax the atoms, and they correct VASP's stress for its cutoff."}, "notes": ["VASP strained the relaxed crystal, in optB88-vdW."], "structure": {"cell": {"a": 3.509}, "sites": [["Ni", "3c", 0, 0.5, 0.5], ["Si", "1a", 0, 0, 0]], "relaxed_in": "optB88-vdW", "starting_structure": "a calculated one from the Materials Project"}, "values": {"bulk_modulus_in_GPa": 210, "shear_modulus_in_GPa": 97, "Young's_modulus_in_GPa": 252}, "notes_on_the_results": {"notes": ["Elastic constants in GPa (atoms relaxed under strains of about 2%): C₁₁ = 304, C₁₂ = 163, C₄₄ = 120.", "A polycrystal, by Hill's mean: bulk modulus 210 GPa, shear modulus 96.9 GPa, Young's modulus 252 GPa, Poisson's ratio 0.30."]}, "run_times": {"this_calculation": ["The learned potential PET-OMat, finite-difference Hessian to precondition DFT's relaxation, 2 runs (4 atoms): 1 s each on 4 vCPUs (AMD EPYC).", "VASP, optB88-vdW relaxation in a fixed cell for the elastic constants, 2 runs (4 atoms, 21×21×21 k-mesh, 1 step): 2.9 min each on 16 vCPUs (AMD EPYC).", "Together these used 93 vCPU-minutes."]}}